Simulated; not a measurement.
{"formula": "Li5NBr2", "space_group": "Immm", "property": "Seebeck coefficient against doping and temperature", "of": {"carriers": "holes"}, "method": {"name": "Boltzmann equation at a constant relaxation time, on HSE06's bands with spin–orbit coupling, as our own script fitted them to its levels and r²SCAN's", "program": "The DFT code and BoltzTraP2 26.3.1", "known_error": "In our only tests with gaps over 1 eV in r²SCAN, on three oxides and TiCoSb, whose gaps reach 2.2 eV, it fell short of all 14 measured coefficients, typically by a third."}, "notes": ["BoltzTraP2 interpolated the bands from 119 k-points that symmetry leaves distinct, and misses further points near the edges by about 1 meV.", "Each mass is that of one parabolic band with as many holes and the same conductivity or Seebeck coefficient.", "The values without an axis are for grains of all orientations side by side.", "While one sign of carrier conducts, the coefficient depends on how the relaxation time changes with energy, and not on its length. The second set of values has scattering in proportion to the density of states, which in doped crystals missed measurements by more, nearly always falling short, and sometimes had the wrong sign.", "Doping only moves the Fermi level in the static crystal's bands, which is crude at 10²¹ per cm³. Phonon drag and polarons are left out, and whether the crystal can be so doped or so heated isn't calculated.", "The remaining notes are on the crystal's structure and ground state.", "The gap in r²SCAN is typically 20 to 30% too narrow, by our tests."], "caution": "Some of these results are doubtful; see the notes after them.", "structure": {"cell": {"a": 3.891, "b": 6.02, "c": 11.733}, "sites": [["Li", "2a", 0, 0, 0], ["Li", "8l", 0, 0.2836, 0.3807], ["N", "2b", 0, 0.5, 0.5], ["Br", "4j", 0.5, 0, 0.3259]], "relaxed_in": "r²SCAN", "starting_structure": "a calculated one from the Materials Project"}, "values": {"net_doping_per_cm3": [1e+18, 1e+19, 1e+20, 1e+21], "seebeck_coefficient_microvolt_per_K": {"300 K": [815, 617, 418, 219], "600 K": [870, 672, 473, 275], "900 K": [902, 704, 505, 307]}, "seebeck_coefficient_with_scattering_by_density_of_states_microvolt_per_K": {"300 K": [806, 608, 410, 211], "600 K": [861, 662, 464, 266], "900 K": [907, 708, 510, 313]}, "seebeck_coefficient_by_axis_microvolt_per_K": {"a": {"300 K": [814, 615, 417, 217], "600 K": [858, 660, 461, 262], "900 K": [884, 686, 487, 288]}, "b": {"300 K": [820, 621, 423, 223], "600 K": [890, 691, 493, 296], "900 K": [919, 721, 522, 324]}, "c": {"300 K": [831, 633, 436, 244], "600 K": [960, 762, 564, 369], "900 K": [995, 797, 598, 400]}}, "conductivity_over_relaxation_time_1e18_per_ohm_m_s": {"300 K": [0.0039, 0.039, 0.39, 3.8], "600 K": [0.0031, 0.03, 0.3, 3.0], "900 K": [0.0025, 0.025, 0.25, 2.4]}, "conductivity_over_relaxation_time_by_axis_1e18_per_ohm_m_s": {"a": {"300 K": [0.0098, 0.098, 0.98, 9.5], "600 K": [0.0073, 0.073, 0.72, 7.0], "900 K": [0.0055, 0.055, 0.55, 5.3]}, "b": {"300 K": [0.0014, 0.014, 0.14, 1.4], "600 K": [0.0012, 0.012, 0.12, 1.2], "900 K": [0.0011, 0.011, 0.11, 1.1]}, "c": {"300 K": [0.00056, 0.0056, 0.056, 0.54], "600 K": [0.00069, 0.0069, 0.069, 0.7], "900 K": [0.00088, 0.0088, 0.088, 0.9]}}, "fermi_level_below_the_valence_band_top_eV": {"300 K": [-0.2, -0.14, -0.08, -0.01], "600 K": [-0.43, -0.31, -0.19, -0.07], "900 K": [-0.69, -0.51, -0.33, -0.15]}, "conductivity_mass_in_electron_masses": {"300 K": [7.2, 7.2, 7.2, 7.4], "600 K": [9.2, 9.2, 9.3, 9.5], "900 K": [11, 11, 11, 12]}, "seebeck_mass_in_electron_masses": {"300 K": [12, 12, 12, 11], "600 K": [9.2, 9.2, 9.2, 9.0], "900 K": [7.9, 7.9, 7.9, 7.7]}, "highest_power_factor_over_relaxation_time_1e10_W_per_m_K2_s": {"300 K": 18, "600 K": 22, "900 K": 23}, "doping_at_that_power_factor_per_cm3": {"300 K": 1e+21, "600 K": 1e+21, "900 K": 1e+21}, "seebeck_coefficient_at_that_power_factor_microvolt_per_K": {"300 K": 219, "600 K": 275, "900 K": 307}, "gap_of_these_bands_eV": 3.33}, "ground_state": {"method": "r²SCAN", "program": "dft", "energy_above_hull_meV_per_atom": 0, "magnetic_order": "none"}, "notes_on_the_results": {"notes": ["The holes are so heavy that they may hop rather than move in bands, which the calculation assumes.", "The bands are r²SCAN's, corrected by a fit to HSE06's own levels at 60 k-points. Near the edges the fit misses a point that is left out of it by about 3 meV, on average.", "The bands have a gap of 3.33 eV, against a gap of 2.73 eV in r²SCAN with spin–orbit coupling.", "Within 0.3 eV of their top, the valence bands have maxima at the zone-boundary point k = (0.5, 0, 0.5) (one valley, shared by 2 bands), at the zone-boundary point k = (0, 0, 1) (one valley, 0.10 eV lower), at the zone-boundary point k = (0.5, 0.5, 0) (2 valleys, 0.10 eV lower) and at a point near k = (0.33, 0, 1) (2 valleys, 0.21 eV lower). Here k is in the reciprocal axes of the conventional cell. Valleys with a barrier of under 15 meV between them count as one.", "The highest power factor is sought among the dopings of 10¹⁷ to 10²¹ per cm³ that give the coefficient the carriers' own sign, and leave the Fermi level within 0.5 eV of the gap. At 300, 600 and 900 K it is still rising at one of those limits.", "The remaining notes are on the crystal's structure and ground state.", "An estimate puts this formula's other structure higher. It rests on a stored DFT result in the DFT code's r²SCAN+rVV10, shifted by a fit to the scale of the DFT code's r²SCAN. Only the shift depends on a structure that a learned potential relaxed."]}, "run_times": {"this_property": ["r²SCAN+SOC single point with band energies, 3 runs (8 atoms, 64 k-points): from 4 s (bands at 27 k-points) to 7 s (bands at 62 k-points) on 16 vCPUs (AMD EPYC), summing to 18 s.", "r²SCAN+SOC single point with band energies, 2 runs (8 atoms, 64 k-points): 13 s (bands at 10 k-points) and 15 s (bands at 12 k-points) on 4 vCPUs (Intel Xeon).", "Gaussian-process model of a hybrid's correction to the bands, 3 runs: 1 to 2 s each on 4 vCPUs (AMD EPYC), summing to 4 s.", "HSE06+SOC single point with band energies, 2 runs (8 atoms, 45 k-points, light settings): 32 s (bands at 20 k-points) and 33 s (bands at 28 k-points) on 16 vCPUs (AMD EPYC).", "BoltzTraP2, band interpolation and Boltzmann transport (8 atoms, 4 bands, 119 irreducible k-points): 7 s on 4 vCPUs (AMD EPYC).", "BoltzTraP2, band interpolation and search for valleys (8 atoms, 4 bands, 119 irreducible k-points): 4 s on 4 vCPUs (AMD EPYC).", "Together these used 25 vCPU-minutes."]}}